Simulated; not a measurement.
{"fragment": "CH3CH(CH3)NH2", "formula": "C3H9N", "face": "η₂-CuAl(001)", "about": "Part of a network of reactions for the thermal atomic layer deposition of CuAl on itself. The slab was cut from the crystal at rev-vdW-DF2's lattice (a = 12.064, b = 4.085, c = 6.914 Å), and is 11.3 Å thick, with its lowest 70% of atoms held and Al and Cu outermost. That cell is monoclinic, with β = 124.9°. In rev-vdW-DF2 it had the lowest surface energy of 43 endings of 6 low-index faces that aren't polar, each in its smallest cell, at chemical potentials midway between those of the film's equilibria with its two neighbouring solids. In rev-vdW-DF2's tests of this slab with Cl, CO and an adatom, a finer k-mesh than the energies' moved an energy of adsorption by up to 0.02 eV (1.6%), a wider cell (where the site was the same) by 0.01 eV (1.1%), and more held layers by 0.05 eV (3.6%), where the percentages are of those energies' mean size. The film is taken to be this form of the crystal, though it may grow in another, or be amorphous.", "method": "Plane-wave PAW DFT. rev-vdW-DF2 made the structures and vibrations, from starts that learned potentials proposed, and r²SCAN+rVV10, optB88-vdW and RPBE are single points on those structures. optB88-vdW is close kin to rev-vdW-DF2, so their agreement shows little, and RPBE has no dispersion, so it binds large fragments too weakly. A star marks what is adsorbed. Each fragment is alone in its cell on a clean face, where a film that grows is crowded and rough. Energies are electronic, with no zero-point energy unless they say so. The slab is Al60Cu55, with its lowest 80 atoms held, in a cell of 1.23 nm² by 30 Å, with a dipole correction. Its k-mesh is 2×2 shifted for structures and 3×3 shifted for energies, which are extrapolated from a Gaussian smearing of 0.2 eV. Each energy had a search for lower electronic states. rev-vdW-DF2's also tested for a magnet, and the other methods have spin only where it found one. Free molecules and solids were relaxed in rev-vdW-DF2 too, in cells and meshes of their own, and each method has one cutoff for them and the slab. Atoms count as bonded within 1.22 times the sum of their covalent radii plus 0.1 Å, and hollows of different stacking aren't told apart. Wavenumbers are with the slab held still, so by the reduced mass the stretch of a bond to one of its atoms is too low, by up to about half where that atom is much the lighter.", "search": "The learned potential PET-MAD relaxed 112 starts, which were made by docking it at random sites. It then tried 64 changes to the lowest. Another learned potential relaxed 144 more starts. DFT relaxed 5 of the proposed structures.", "known_errors": ["Against 9 binding energies of H, O and small molecules on Ru, Rh and Ir, derived from measurements, the mean absolute error was 0.33 eV (29% of the mean size) in rev-vdW-DF2, 0.49 (43%) in r²SCAN+rVV10, 0.33 (29%) in optB88-vdW and 0.29 (25%) in RPBE. In rev-vdW-DF2, all of them were too strong. RPBE's error is mostly that of NH₃ and two alkanes, which it binds too weakly or not at all. In rev-vdW-DF2, 7 differences between them of over 0.2 eV (0.61 on average) were 25% off, and 100% had the right sign. So rev-vdW-DF2 missed our pass mark (0.2 eV and 25%, with differences under 50% off and 85% right in sign). Trends between faces are barely tested. No measured case had a halogen, a precursor or a large ligand, or was on Mo or a compound.", "A random 75 early fragments were searched again, about three times as hard and from another seed. In rev-vdW-DF2 that found a state over 0.1 eV lower (3% of a mean formation energy) in 6 of them, by at most 0.8 eV. The larger ones among them had had about 50 to 65 starts on PET-MAD, where later ones have 112."], "adsorption_energy_eV": {"reaction": "CH3CH(CH3)NH2(g) → CH3CH(CH3)NH2*", "rev-vdW-DF2": -1.42, "r²SCAN+rVV10": -1.54, "optB88-vdW": -1.49, "RPBE": -0.7, "range": "0.84 eV, 65% of their mean size (0.12 eV without RPBE)", "signs": "agree"}, "formation_energy_eV": {"reaction": "3 CH4(g) + NH3(g) → CH3CH(CH3)NH2* + 3 H2(g)", "rev-vdW-DF2": 0.66, "r²SCAN+rVV10": 0.8, "optB88-vdW": 0.59, "RPBE": 1.86, "range": "1.27 eV, 130% of their mean size (0.21 eV without RPBE)", "signs": "agree"}, "desorption": {"about": "Whole, by detailed balance with an ideal gas, assuming that every collision sticks with no barrier, on 15 sites a nm². It may react sooner. The adsorbate's atoms vibrate harmonically on a rigid slab, with imaginary modes and those under 50 cm⁻¹ raised to that, which understates the entropy of what is loosely bound.", "°C": [200, 300, 400], "rev-vdW-DF2_zero_point_change_on_adsorbing_eV": 0.06, "free_energy_of_adsorption_at_10_Pa_eV": {"rev-vdW-DF2": [-0.13, 0.13, 0.38], "r²SCAN+rVV10": [-0.24, 0.01, 0.26], "optB88-vdW": [-0.19, 0.06, 0.31], "RPBE": [0.6, 0.85, 1.1]}, "log10_rate_constant_per_s": {"rev-vdW-DF2": [2.7, 5.1, 6.8], "r²SCAN+rVV10": [1.4, 4.1, 5.9], "optB88-vdW": [1.9, 4.5, 6.3], "RPBE": [10.4, 11.5, 12.2], "range": [9.0, 7.4, 6.3], "range_without_RPBE": [1.3, 1.0, 0.9]}}, "in_rev-vdW-DF2": {"bonded": "N to 1 Al", "bonds_to_the_slab_Å": {"N11–Al(s)": [2.06]}, "own_bonds_Å": {"C1–C5": 1.52, "C5–C7": 1.52, "C5–N11": 1.5}, "bader_charge_e": -0.11, "bader_charges_e": {"C1": 0.01, "C5": 0.31, "C7": 0.02, "N11": -1.19}, "work_function_eV": {"clean": 4.09, "with_it": 3.3}, "largest_move_of_a_slab_atom_Å": 0.31, "wavenumbers_cm-1": "44 47 58 110 140 214 229 277 369 395 512 617 800 904 922 936 1025 1060 1146 1177 1219 1320 1348 1357 1376 1426 1432 1448 1452 1546 2900 2921 2932 2982 2998 3013 3018 3199 3337", "poses_and_their_eV_above_it_on_the_structures_mesh": [["N to 1 Al", 0.0], ["N to 1 Al", 0.02], ["N to 1 Al", 0.07], ["N to 1 Al", 0.12]], "structure_Å": "C1 0.00 0.00 3.47; H2 0.78 -0.47 4.08; H3 0.50 0.57 2.67; H4 -0.56 0.71 4.10; C5 -0.93 -1.06 2.89; H6 -0.34 -1.73 2.23; C7 -1.62 -1.89 3.97; H8 -0.87 -2.41 4.59; H9 -2.27 -2.66 3.52; H10 -2.22 -1.26 4.63; N11 -1.94 -0.41 2.00; H12 -2.37 0.39 2.49; H13 -2.71 -1.08 1.82; Al(s) -1.46 0.20 0.10"}, "run_times": ["a search for a fragment's poses with the learned potential PET-MAD (128 atoms): 1,232 s on 16 vCPUs (Intel Xeon).", "relaxations with a learned potential, and not DFT (128 atoms): 29 s on one shared H100.", "rev-vdW-DF2 relaxation of a slab, 6 runs (115 to 128 atoms): 109 to 734 s each on 16 vCPUs (AMD EPYC, Intel Xeon).", "rev-vdW-DF2 single point on a slab, with a search for lower electronic states, 3 runs (115 to 128 atoms): 36 to 869 s each on 16 vCPUs (AMD EPYC, Intel Xeon).", "r²SCAN+rVV10 single point on a slab, with a search for lower electronic states, 2 runs (115 to 128 atoms): 228 to 768 s each on 16 vCPUs (AMD EPYC, Intel Xeon).", "optB88-vdW single point on a slab, with a search for lower electronic states, 2 runs (115 to 128 atoms): 72 to 135 s each on 16 vCPUs (AMD EPYC, Intel Xeon).", "RPBE single point on a slab, with a search for lower electronic states, 2 runs (115 to 128 atoms): 85 to 91 s each on 16 vCPUs (AMD EPYC, Intel Xeon).", "rev-vdW-DF2 force constants of an adsorbate by finite differences in the DFT code, 3 runs (128 atoms): 743 to 1,188 s each on 16 vCPUs (AMD EPYC, Intel Xeon)."]}